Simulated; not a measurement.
{"formula": "BaAgNiF6", "space_group": "C2", "property": "dielectric response", "method": {"name": "r²SCAN+U (U = 2.4 eV on Ni) finite displacements for the vibrations and the Born charges, by forces and Berry phases, and HSE06 perturbation theory for the electronic permittivity, at 0 K, in its magnetic order", "program": "dft", "known_error": "In our tests of this method on magnetic insulators in which HSE06 gave a value, most of them with a U, the electronic permittivity was typically 5% from the measured one (12 crystals, whose mean errors reached 10%), and the static one typically 7% (15, many measured at room temperature, whose mean errors reached 21%), but no tested crystal had a moment on a 4d or 5d metal."}, "notes": ["Perturbation theory here doesn't take r²SCAN with spin, so the electronic permittivity is HSE06's, on the same structure.", "The indices and the reflectance, at normal incidence, hold well below the gap and above the vibrations, and the polarisability is by Clausius and Mossotti's relation. A single permittivity is a mean over directions, and the single index and the reflectance follow from the mean electronic permittivity. The principal indices are listed lowest first, and the birefringence is their spread.", "Tensors have x along a and y in the plane of a and b, and a Born tensor is that of the atom at its site's listed position, with a row for each direction of the field. An element's sites are numbered in the structure's order.", "The listed frequencies are harmonic, at Γ and transverse, with each degenerate set given once. Stability away from Γ wasn't calculated.", "The static permittivity is for a cell that keeps its shape, so it leaves out any part from a piezoelectric strain.", "The remaining notes are on the crystal's structure and ground state.", "r²SCAN+U can choose the wrong magnetic order, or give one to a crystal that really has none."], "caution": "Some of these results are doubtful; see the notes after them.", "values": {"static_permittivity": 9.03, "electronic_permittivity": 2.41, "ionic_permittivity": 6.63, "refractive_index": 1.55, "principal_refractive_indices": [1.471, 1.557, 1.621], "birefringence": 0.151, "reflectance_below_the_gap": 0.047, "electronic_polarisability_Å3_per_formula_unit": 11.4, "static_permittivity_tensor": [[8.54, 0, 3.02], [0, 6.95, 0], [3.02, 0, 11.6]], "electronic_permittivity_tensor": [[2.35, 0, 0.12], [0, 2.63, 0], [0.12, 0, 2.24]], "born_charges_e": [{"site": "Ag", "mean": 2.04, "tensor": [[2.06, 0, 0.24], [0, 2.46, 0], [0.22, 0, 1.59]]}, {"site": "Ba", "mean": 2.74, "tensor": [[2.45, 0, 0.15], [0, 2.7, 0], [0, 0, 3.09]]}, {"site": "Ni", "mean": 2.04, "tensor": [[2.1, 0, -0.12], [0, 2.38, 0], [0.07, 0, 1.63]]}, {"site": "F1", "mean": -1.1, "tensor": [[-0.99, 0.11, -0.41], [0.19, -1.28, 0.22], [-0.46, 0.15, -1.02]]}, {"site": "F2", "mean": -1.19, "tensor": [[-1.12, 0.04, 0.13], [0.04, -1.3, 0.47], [0.15, 0.48, -1.16]]}, {"site": "F3", "mean": -1.12, "tensor": [[-1.19, -0.24, 0.14], [-0.22, -1.18, -0.51], [0.17, -0.43, -0.97]]}], "infrared_active_frequencies_cm-1": [39, 84, 96, 99, 113, 121, 154, 158, 184, 188, 207, 212, 239, 241, 259, 292, 293, 342, 358, 382, 383, 403, 410, 440], "permittivity_that_each_adds": [2.98, 0.33, 0.7, 0.25, 0.34, 0.01, 0.17, 0.18, 0.01, 0.15, 0.06, 0.0, 0.03, 0.05, 0.29, 0.01, 0.05, 0.17, 0.33, 0.12, 0.25, 0.1, 0.0, 0.05], "other_optical_frequencies_cm-1": [], "highest_polar_longitudinal_frequency_cm-1": 488}, "structure": {"cell": {"a": 5.734, "b": 9.434, "c": 5.534, "beta": 91.91}, "sites": [["Ag", "2a", 0, 0, 0], ["Ba", "2b", 0, 0.3292, 0.5], ["Ni", "2a", 0, 0.6629, 0], ["F", "4c", 0.1307, 0.8257, 0.2051], ["F", "4c", 0.1453, 0.5272, 0.2281], ["F", "4c", 0.1995, 0.1581, 0.1872]], "relaxed_in": "r²SCAN+U (U = 2.4 eV on Ni)", "starting_structure": "a calculated one from the Alexandria database"}, "ground_state": {"method": "r²SCAN+U", "program": "dft", "energy_above_hull_meV_per_atom": 63, "magnetic_order": "antiferromagnetic", "kind_of_order_is_decided_in_this_method": false}, "notes_on_the_results": {"notes": ["Of the 6.63 that the ions add to the mean permittivity, 2.98 comes from the vibration at 39 cm⁻¹ (kinetic energy 73% F and 15% Ba) and 0.70 from that at 96 cm⁻¹ (58% Ba, 27% F and 11% Ag). The polar vibrations' mean frequency, weighted by what each adds and taken over inverse squares, is 56 cm⁻¹.", "The lowest optical vibration's kinetic energy is 73% F and 15% Ba, and the highest one's 94% F.", "Where the gap without exact exchange is narrow or closed, as it is here, HSE06's electronic permittivity can be far off.", "For comparison, the crystal was relaxed again and calculated wholly in PBEsol, with a U of 5 eV on Ag and 6.2 eV on Ni. Its volume there is 1.0% smaller. Its gap on the k-mesh is then 1.59 eV. That gives a mean electronic permittivity of 2.69 and a static one of 8.33, with the lowest vibration at 52 cm⁻¹. That relaxation, and any run in PBEsol with phonons or Berry phases, count in this record's times, but not in its values.", "The remaining notes are on the crystal's structure and ground state.", "The magnetic order is undecided, since the lowest states are too close to rank with confidence.", "The crystal has moments on Ag, which has no U, and in our tests on such compounds the gap in r²SCAN+U was typically a third of HSE06's."]}, "run_times": {"this_property": ["r²SCAN+U finite-difference Γ-point phonons with their ground state, 2 runs (18 atoms, spin-polarised): 29 min (72 k-points) and 73 min (300 k-points) on 16 vCPUs (Intel Xeon).", "r²SCAN+U single point with Berry-phase polarisation, 28 runs (18 atoms, 196 k-points, spin-polarised): 41 s to 2.7 min each on 16 vCPUs, summing to 45 min.", "HSE06 single point (18 atoms, 36 k-points, spin-polarised): 90 s on 16 vCPUs (Intel Xeon).", "HSE06 DFPT permittivity and Born charges with their ground state (18 atoms, 36 k-points, further k-points of its own for the field's response, spin-polarised): 11 min on 32 vCPUs (Intel Xeon).", "PBEsol+U single point, 4 runs (18 atoms, spin-polarised): from 13 s (16 k-points, light settings) to 29 s (36 k-points) on 4 vCPUs (AMD EPYC), summing to 82 s.", "PBEsol+U single point (18 atoms, 128 k-points, spin-polarised): 32 s on 16 vCPUs (AMD EPYC).", "PBEsol+U search for the lowest filling of the orbitals, 2 runs (18 atoms, 8 k-points, spin-polarised, light settings): 8 to 42 s each on 4 vCPUs (AMD EPYC).", "PBEsol+U relaxation (18 atoms, 36 k-points, spin-polarised, 6 steps): 20 s on 16 vCPUs (AMD EPYC).", "PBEsol+U single point with band energies, 2 runs (18 atoms, 128 k-points, spin-polarised): 32 s (bands at 38 k-points) and 48 s (bands at 98 k-points) on 16 vCPUs (AMD EPYC).", "PBEsol+U DFPT Γ-point phonons, permittivity and Born charges with their ground state (18 atoms, 60 k-points, further k-points of its own for the field's response, spin-polarised): 3.0 min on 16 vCPUs (Intel Xeon).", "Together these used 47 vCPU-hours."]}}